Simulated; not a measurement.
{"formula": "Sr2Au3InGe4", "space_group": "P-4m2", "property": "electric field gradients and quadrupole couplings", "method": {"name": "r²SCAN", "program": "dft", "known_error": "These runs use's own PAW data, which differ from the ground state's."}, "notes": ["The gradients are for atoms at rest. Vzz is the tensor's principal value of largest size. A coupling is the size of eQVzz/h, for the isotope's tabulated quadrupole moment Q (Stone, IAEA, INDC(NDS)-0833, 2021). A site's number counts its element's sites in the structure's order.", "Spin–orbit coupling is left out, which can move the gradients at and beside Au and In. In our tests it moved some heavy elements' by next to nothing, and Bi's in Bi₂Se₃ by over half."], "caution": "Some of these results are doubtful; see the notes after them.", "values": {"sites": {"Sr": {"Vzz_1e21_V_per_m2": 3.04, "asymmetry": 0.26, "isotope": "87Sr", "quadrupole_coupling_size_MHz": 22.5, "highest_NQR_line_MHz": 3.72}, "Au1": {"Vzz_1e21_V_per_m2": -10.8, "asymmetry": 0.0, "Vzz_axis": "along c", "isotope": "197Au", "quadrupole_coupling_size_MHz": 142, "highest_NQR_line_MHz": 71.1}, "Au2": {"Vzz_1e21_V_per_m2": -8.24, "asymmetry": 0.14, "Vzz_axis": "along c (towards a neighbouring Ge)", "isotope": "197Au", "quadrupole_coupling_size_MHz": 109, "highest_NQR_line_MHz": 54.7}, "In": {"Vzz_1e21_V_per_m2": -8.29, "asymmetry": 0.0, "isotope": "115In", "quadrupole_coupling_size_MHz": 155, "highest_NQR_line_MHz": 25.8}, "Ge1": {"Vzz_1e21_V_per_m2": -9.26, "asymmetry": 0.0, "isotope": "73Ge", "quadrupole_coupling_size_MHz": 43.9, "highest_NQR_line_MHz": 7.31}, "Ge2": {"Vzz_1e21_V_per_m2": -9.34, "asymmetry": 0.0, "isotope": "73Ge", "quadrupole_coupling_size_MHz": 44.3, "highest_NQR_line_MHz": 7.38}, "Ge3": {"Vzz_1e21_V_per_m2": -2.49, "asymmetry": 0.22, "isotope": "73Ge", "quadrupole_coupling_size_MHz": 11.8, "highest_NQR_line_MHz": 1.96}}}, "structure": {"cell": {"a": 4.461, "c": 11.123}, "sites": [["Sr", "2g", 0, 0.5, 0.2604], ["Au", "1a", 0, 0, 0], ["Au", "2g", 0, 0.5, 0.6274], ["In", "1b", 0.5, 0.5, 0], ["Ge", "1c", 0.5, 0.5, 0.5], ["Ge", "1d", 0, 0, 0.5], ["Ge", "2g", 0, 0.5, 0.8547]], "relaxed_in": "r²SCAN", "starting_structure": "a calculated one from the Alexandria database"}, "ground_state": {"method": "r²SCAN", "program": "dft", "energy_above_hull_meV_per_atom": 29, "magnetic_order": "none"}, "notes_on_the_results": {"notes": ["By Löwdin's projections in the DFT code, Au1's d orbitals hold 9.64 electrons, and dxy + dx²−y² − (dxz + dyz)/2 − dz² is +0.02, with z along the axis of Vzz; Au2's d orbitals hold 9.53 electrons, and dxy + dx²−y² − (dxz + dyz)/2 − dz² is +0.01, with z along the axis of Vzz. These counts move charge from anions to cations, so they compare only between sites with like neighbours, and to about 0.03 electron. A positive imbalance makes Vzz more positive, but uneven p orbitals, which aren't counted, often outweigh it.", "The gradient at Au1 and Au2 is less sure than the known error says. Those of linear gold(I) were 11 to 38% too small, and those of square-planar gold(III) up to 1.9 mm/s off, most of all where the measured one is near zero.", "At Sr, In, Ge1, Ge2 and Ge3, a coarser mesh of k-points may change the gradient by up to a quarter, or by 0.04 × 10²¹ V/m² where it is small."]}, "run_times": {"this_property": ["r²SCAN single point with electric field gradients (10 atoms, 1,690 k-points): 67 s on 4 vCPUs (Intel Xeon).", "r²SCAN single point with electric field gradients on a coarser k-mesh as a check (10 atoms, 784 k-points): 37 s on 4 vCPUs (Intel Xeon).", "r²SCAN single point (10 atoms, 384 k-points): 39 s on 4 vCPUs (AMD EPYC).", "Together these used 9.5 vCPU-minutes."]}}